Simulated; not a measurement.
{"formula": "Sn2Ta2O7", "space_group": "Fd-3m", "property": "relaxed structure and ground state", "method": {"name": "r²SCAN", "program": "ABINIT 10.8.3", "in_general": "The crystal is relaxed with density functional theory in ABINIT, a plane-wave PAW code, using r²SCAN, a meta-GGA functional, with spin. DFT starts from a learned potential's guess (PET-MAD or PET-OMat) where that lies near the starting structure, and from the starting structure too where the guess goes far. A few collinear magnetic orders are tried wherever a moment survives, and the relaxation keeps the starting symmetry unless such an order lowers it. All this is at 0 K, for perfectly ordered crystals, without zero-point energy, spin–orbit coupling, a Hubbard U or long-range dispersion forces. ABINIT's PAW files are the JTH set, which was made with PBE.", "caveats": ["With this program's PAW files, the formation energies of some oxides, nitrides and fluorides lay 0.04 to 0.07 eV per atom from another program's in tests."]}, "structure": {"origin_choice": 2, "cell": {"a": 10.629}, "sites": [["Sn", "16c", 0, 0, 0], ["Ta", "16d", 0.5, 0.5, 0.5], ["O", "8a", 0.125, 0.125, 0.125], ["O", "48f", 0.4377, 0.125, 0.125]], "relaxed_in": "r²SCAN", "starting_structure": "a calculated one from the Materials Project", "before_relaxation": {"space_group": "Fd-3m", "origin_choice": 2, "cell": {"a": 10.729}, "sites": [["Sn", "16c", 0, 0, 0], ["Ta", "16d", 0.5, 0.5, 0.5], ["O", "8a", 0.125, 0.125, 0.125], ["O", "48f", 0.438, 0.125, 0.125]]}}, "values": {"volume_Å3_per_atom": 13.65, "density_g_per_cm3": 7.87, "formation_energy_eV_per_atom": -2.362, "band_gap_eV": 1.63, "least_direct_gap_eV": 1.79, "magnetic_order": "none"}, "notes_on_the_results": {"notes": ["Relaxed Sn₂Ta₂O₇: space group Fd-3m, 22 atoms in the primitive cell, 13.65 Å³ per atom, 7.87 g/cm³", "Neighbours: Sn has 8 O (2 at 2.30 and 6 at 2.74 Å, the nearest two 180° apart). Ta has 6 O at 1.99 Å [TaO₆ octahedron]. O1 has 4 Sn at 2.30 Å. O2 has 2 Ta at 1.99 Å (141° apart) and 2 Sn at 2.74 Å. The shortest Sn–Sn distance is 3.76 Å, Sn–Ta 3.76 Å and Ta–Ta 3.76 Å.", "Formation energy: −2.362 eV per atom, from grey Sn (space group Fd-3m), bcc Ta (space group Im-3m) and O₂ molecules.", "Magnetism: no moments survive from a start with parallel spins.", "Band gap (r²SCAN): 1.63 eV, indirect, from L to Γ. The least direct gap is 1.79 eV, at L."]}, "run_times": {"this_calculation": ["ABINIT, r²SCAN single point, 2 runs (22 atoms): 4.1 min (4×4×4 k-mesh) and 5.1 min (16 k-points, spin-polarised, light settings) on 16 vCPUs (Intel Xeon).", "The learned potential PET-OMat, finite-difference Hessian to precondition DFT's relaxation (22 atoms): 12 s on 4 vCPUs (Intel Xeon).", "ABINIT, r²SCAN relaxation (22 atoms, 16 k-points, 2 steps): 3.9 min on 16 vCPUs (Intel Xeon).", "ABINIT, r²SCAN single point with band energies (22 atoms, 3×3×3 k-mesh, bands at 28 k-points): 5.1 min on 16 vCPUs (Intel Xeon).", "Together these used 4.9 vCPU-hours."]}}